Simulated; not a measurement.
{"property": "adsorption energy beyond DFT", "adsorbate": "ZnEt2", "adsorbate_name": "diethylzinc", "adsorbate_formula": "C4H10Zn", "surface": "bare Mo(110)", "series": ["Adsorption of ZnEt2 on the close-packed faces of bare metals, changing the metal", "Adsorption of ZnEt2 on the metals, nitrides and oxides that meet in selective deposition, changing the surface"], "definition": "The energy of the slab with one adsorbate, less those of the relaxed clean slab and the free adsorbate, so that a negative one means binding. It has no zero-point, thermal or spin–orbit term.", "slab": "The slab was cut from the bulk crystal, with 4 atomic layers. The lowest 2 are held at the bulk's places. Its cell has 64 Mo, and one adsorbate on one side, which is 0.89 per nm².", "structures": "A value beyond DFT is from single points on r²SCAN+rVV10's lattice and structures, and not at its own minimum. The structure with the adsorbate is the lowest found in which it stays whole, from poses that learned potentials proposed. Its Zn is bonded to 4 Mo of the surface; 1 of its C is bonded to 1 Mo of the surface.", "methods": {"RPA": "Exact exchange and the RPA's correlation on PBEsol's orbitals, with PAW, cutoffs of 570 eV for the orbitals and 200 eV for the response, and the DFT code's own corrections for that cutoff and for the mesh. It takes the whole slab, without spin, in a cell 24 Å high, with a shifted 2×2 mesh, and the free adsorbate in a box. The slab has Fermi–Dirac smearing of 0.1 eV.", "the functionals": "Plane-wave PAW DFT, with a dipole correction and Gaussian smearing of 0.2 eV, extrapolated to none. r²SCAN+rVV10 relaxed the slabs at a cutoff of 570 eV with a Γ-centred 3×3 mesh. rev-vdW-DF2 and vdW-DF2 each relaxed the lowest structure and its references again, with no search of its own (so a looser form may be lower in it) and with the slab scaled to its own lattice, at 510 eV (570 for vdW-DF2). The free adsorbate is in a box, at Γ with 0.01 eV of smearing, relaxed from a conformer that the learned potential OrbMol chose. The DFT code's cutoffs are the middle of a smooth edge, and its single points have its search for lower electronic states. The slab's runs have no spin."}, "known_errors": {"beyond DFT": "This sort of face and adsorbate is unchecked against measurements. Against 16 measured energies of NH₃ and small organic molecules on Cu, Ag, Au and Pt, RPA erred by 0.12 eV (18%) on average, and missed our marks for changes between like cases; r²SCAN+rVV10 erred by 0.22 eV (31%) in the same cases. In tests of convergence alone, a finer mesh or a higher response cutoff moved the RPA by 0.01 eV (1%) on average.", "the functionals": "Against 16 measured energies of NH₃ and small organic molecules on Cu, Ag, Au and Pt, r²SCAN+rVV10 failed our check. It missed them by 0.22 eV on average (31% of their mean), always binding too strongly, and changes between like cases by 0.22 eV (42%). The other methods' errors in the energies were 11% in rev-vdW-DF2, 34% in vdW-DF2 and 55% in RPBE (4 cases). None of those adsorbates had Zn. Against the RPA on its own structures, on Cu, Ru, Mo and TiN, r²SCAN+rVV10 bound molecules more strongly by 0.42 eV on average (44%, in 38 cases), and atoms and radicals by 0.45 eV (12%, in 17). rev-vdW-DF2 did so by 21% and 13%. In 70 random cases, two searches that were at least as thorough as this one differed by over 0.05 eV in five (by up to 1.2 eV, or about 50%), and in a sixth only one of them found a minimum with the molecule whole. So a lower structure is missed in a few per cent or more. In 25 cases, 1.3 to 2 times the area moved the energy by 0.02 eV on average (1%), and 0.19 at most. On ten metallic faces two more held layers moved CO's and O's energies by 0.06 eV on average (2%), and by 0.13 at most."}, "notes": ["In r²SCAN+rVV10 the search also met a lower product of a reaction, so the whole adsorbate is at best metastable."], "adsorption_energy_eV": {"RPA": -1.44, "r²SCAN+rVV10": -2.04, "rev-vdW-DF2": -1.69}, "agreement": "All the methods agree on the sign.", "structure": {"about": "In Å, from the slab's nearest atom, with z along the outward normal.", "cell_ang": [[10.891, 0.0, 0.0], [-3.63, 10.268, 0.0], [0.0, 0.0, 31.0]], "adsorbate": ["Zn -0.03 -3.97 2.06", "C -2.16 -4.12 4.02", "C -1.06 -4.99 3.41", "H -2.68 -4.65 4.83", "H -1.76 -3.20 4.45", "H -2.91 -3.84 3.28", "H -1.47 -5.91 2.99", "H -0.31 -5.29 4.15", "C 0.25 -0.77 2.76", "C 1.00 -2.05 2.43", "H -0.83 -0.89 2.72", "H 0.51 -0.36 3.74", "H 0.54 0.08 2.09", "H 2.09 -1.87 2.42", "H 0.91 -2.71 3.32"], "nearest_atoms_of_the_slab": ["Mo 0.00 0.00 0.00", "Mo 0.93 -2.57 0.11", "Mo -0.93 -5.20 -0.02", "Mo 3.66 -2.58 -0.05", "Mo 1.82 -5.15 -0.03", "Mo -1.83 -2.60 -0.06", "Mo 2.76 0.00 -0.09", "Mo -2.73 -0.03 -0.05", "Mo 1.82 2.56 -0.04", "Mo -0.91 2.56 -0.05", "Mo -3.65 -5.15 -0.04", "Mo -2.72 -7.72 -0.05", "Mo 0.01 -7.73 -0.05"]}, "run_times": ["the RPA on PBEsol's orbitals, in the DFT code (79 atoms): 221 s on one H200.", "the RPA on PBEsol's orbitals, in the DFT code (64 atoms): 235 s on one H100.", "the RPA on PBEsol's orbitals, for the free adsorbate, in the DFT code (15 atoms): 88 s on one H200."]}